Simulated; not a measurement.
{"formula": "V3WRh6", "space_group": "P2_1/m", "property": "relaxed structure and formation energy", "method": {"name": "r²SCAN", "program": "dft", "known_error": "On magnetic metals in our tests, it missed measured formation enthalpies by 0.08 eV per atom and volumes by 2% on average. Its competing phases and elements may have used any of our builds. Put on one zero, their energies agreed within 0.13 meV per atom in nine of ten, but about one magnetic run in fifty ended in another state."}, "notes": ["A learned potential took the relaxation's first steps, and DFT finished it. No distortion of lower symmetry was looked for, except any that an order of spins or orbitals brings, so the crystal may be unstable against one.", "The values with spin–orbit coupling rest on a further run, with no atom moved and the spins started along c. All the others leave it out.", "The hull is built from a list of measured and predicted phases of these elements, in the same method. Most of those were relaxed by a learned potential and then loosely by DFT, which in a few left the potential's cell as it was.", "In our tests the cohesive energies of 22 transition metals missed by 0.4 eV per atom on average, and a compound carries its elements' errors in proportion.", "The states at the Fermi level are averaged over about 0.1 eV.", "A label such as V1 counts that element's sites, in the structure's order.", "The formation energy is relative to bcc V, bcc W and fcc Rh.", "Our list of phases has no other structure of this formula, so none was compared.", "r²SCAN can give a metal moments that are too large, or that the real one lacks, and can choose the wrong order."], "values": {"formation_energy_eV_per_atom": -0.345, "energy_above_hull_meV_per_atom": 42, "cohesive_energy_eV_per_atom": 5.81, "band_gap_eV": 0.0, "states_at_fermi_level_per_eV_per_atom": 0.8, "unenhanced_sommerfeld_coefficient_mJ_per_K2_per_mol_of_atoms": 1.89, "density_g_per_cm3": 11.51, "volume_Å3_per_atom": 13.77, "magnetic_order": "antiferromagnetic", "kind_of_order_is_decided_in_this_method": true, "net_moment_μB_per_formula_unit": 0.0, "formation_energy_with_spin_orbit_eV_per_atom": -0.341, "band_gap_with_spin_orbit_eV": 0.0, "states_at_fermi_level_with_spin_orbit_per_eV_per_atom": 0.8, "dimensions_of_bonding": 3, "is_polar": false, "nearest_neighbours_Å": {"V–Rh": 2.61, "Rh–Rh": 2.65, "W–Rh": 2.67}, "neighbours": {"V1": "8 Rh at 2.61 to 2.73 Å, 1 W at 2.69 Å and 3 V (2 at 2.73 and 1 at 2.79 Å) [anticuboctahedron]", "V2": "11 Rh at 2.62 to 2.80 Å and 1 V at 2.79 Å [anticuboctahedron]", "V3": "9 Rh at 2.63 to 2.76 Å, 1 W at 2.72 Å and 2 V at 2.73 Å [anticuboctahedron]", "W": "8 Rh at 2.67 to 2.77 Å, 2 V at 2.69 and 2.72 Å and 2 W at 2.70 Å [anticuboctahedron]", "Rh1 and Rh2": "4 V at 2.61 to 2.73 Å, 3 W at 2.67 to 2.74 Å and 5 Rh at 2.69 to 2.79 Å [anticuboctahedron]", "Rh3": "5 V at 2.63 to 2.76 Å, 6 Rh at 2.65 to 2.74 Å and 1 W at 2.77 Å [anticuboctahedron]", "Rh4": "8 Rh at 2.65 to 2.73 Å and 4 V (1 at 2.65, 2 at 2.68 and 1 at 2.73 Å) [anticuboctahedron]", "Rh5": "4 V (2 at 2.62, 1 at 2.65 and 1 at 2.67 Å), 7 Rh at 2.66 to 2.74 Å and 1 W at 2.72 Å [anticuboctahedron]", "Rh6": "7 V at 2.66 to 2.80 Å and 5 Rh (2 at 2.68, 1 at 2.69 and 2 at 2.74 Å) [anticuboctahedron]"}, "lowest_mixture_of_other_formulas": [{"formula": "VRh3", "space_group": "P6_3/mmc", "share_of_atoms": 0.6, "formation_energy_eV_per_atom": -0.424, "structure_is_from": "the Materials Project"}, {"formula": "VRh", "space_group": "Cmmm", "share_of_atoms": 0.3, "formation_energy_eV_per_atom": -0.442, "structure_is_from": "the Materials Project"}, {"formula": "W", "share_of_atoms": 0.1}], "energy_above_that_mixture_meV_per_atom": 42}, "structure": {"cell": {"a": 7.186, "b": 4.321, "c": 9.393, "beta": 109.28}, "sites": [["V", "2e", 0.0886, 0.25, 0.2292], ["V", "2e", 0.304, 0.25, 0.03], ["V", "2e", 0.6946, 0.25, 0.6304], ["W", "2e", 0.8963, 0.25, 0.4305], ["Rh", "2e", 0.0936, 0.25, 0.7345], ["Rh", "2e", 0.2996, 0.25, 0.5298], ["Rh", "2e", 0.4879, 0.25, 0.3253], ["Rh", "2e", 0.4966, 0.25, 0.8332], ["Rh", "2e", 0.6974, 0.25, 0.1289], ["Rh", "2e", 0.8911, 0.25, 0.9294]], "relaxed_in": "r²SCAN", "before_relaxation": {"source": "a calculated one from the Alexandria database", "space_group": "P2_1/m", "cell": {"a": 7.248, "b": 4.362, "c": 9.436, "beta": 109.23}, "sites": [["V", "2e", 0.0858, 0.25, 0.2334], ["V", "2e", 0.2999, 0.25, 0.0337], ["V", "2e", 0.6922, 0.25, 0.6346], ["W", "2e", 0.8967, 0.25, 0.4309], ["Rh", "2e", 0.0929, 0.25, 0.7343], ["Rh", "2e", 0.2973, 0.25, 0.5276], ["Rh", "2e", 0.4883, 0.25, 0.3264], ["Rh", "2e", 0.4971, 0.25, 0.8314], ["Rh", "2e", 0.696, 0.25, 0.1285], ["Rh", "2e", 0.891, 0.25, 0.9283]]}}, "notes_on_the_results": {"notes": ["The VRh₃ in the mixture lies 9 meV per atom below a measured form, which is in space group Pm-3m (COD 1523066)."]}, "run_times": {"relaxation_and_ground_state": ["The learned potential PET-OMat, first guess at the structure, which DFT may not use (20 atoms): 14 s on 4 vCPUs (AMD EPYC).", "r²SCAN single point (20 atoms, 36 k-points, spin-polarised): 60 s on 4 vCPUs (Intel Xeon).", "r²SCAN single point, 52 runs: from 12 s (20 atoms, 168 k-points, spin-polarised, light settings) to 4.0 min (40 atoms, 90 k-points, spin-polarised, light settings) on 16 vCPUs, summing to 76 min.", "r²SCAN relaxation, 2 runs (spin-polarised, 6 steps): 1.9 min (20 atoms, 140 k-points) and 2.4 min (40 atoms, 72 k-points) on 16 vCPUs (Intel Xeon).", "r²SCAN single point with band energies (40 atoms, 160 k-points, bands at 137 k-points, spin-polarised): 4.8 min on 16 vCPUs (Intel Xeon).", "r²SCAN single point with density of states (40 atoms, 36 k-points, 288-point k-mesh for the density of states, spin-polarised): 1.8 min on 16 vCPUs (Intel Xeon).", "r²SCAN+SOC single point with density of states (40 atoms, 36 k-points, 288-point k-mesh for the density of states): 10 min on 16 vCPUs (Intel Xeon).", "Together these used 26 vCPU-hours."]}}